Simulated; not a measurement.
{"formula": "AlSnS2", "space_group": "I4/mcm", "property": "band gap", "method": {"name": "HSE06, without phonons or spin–orbit coupling, but for the values that name the coupling", "program": "dft", "known_error": "In our tests HSE06 closed several narrow gaps, of up to 0.3 eV, and an optical one of 0.75 eV. A zero can also be false where the real crystal has a lower symmetry."}, "notes": ["The calculation keeps the crystal's symmetry, so it could miss a gap that needs orbitals or charges to order, or atoms to pair."], "values": {"band_gap_eV": 0.0, "band_gap_with_spin_orbit_eV": 0.0}, "structure": {"cell": {"a": 7.867, "c": 6.167}, "sites": [["Al", "4b", 0, 0.5, 0.25], ["Sn", "4c", 0, 0, 0], ["S", "8h", 0.1516, 0.6516, 0]], "relaxed_in": "r²SCAN", "starting_structure": "a calculated one from the Alexandria database"}, "ground_state": {"method": "r²SCAN", "program": "dft", "energy_above_hull_meV_per_atom": 122, "band_gap_eV": 0.0, "band_gap_with_spin_orbit_eV": 0.0, "magnetic_order": "none"}, "notes_on_the_results": {"notes": ["When HSE06 is made self-consistent with spin–orbit coupling, there is still no gap."]}, "run_times": {"this_property": ["HSE06 single point with band energies (8 atoms, 5×5×5 k-mesh, bands at 6 k-points): 20 s on 16 vCPUs (Intel Xeon).", "r²SCAN+SOC single point with band energies (8 atoms, 192 k-points, with a search for the band edges over many further k-points): 10 s on 16 vCPUs (Intel Xeon).", "HSE06+SOC single point with band energies (8 atoms, 5×5×5 k-mesh, bands at 2 k-points): 3.5 min on 16 vCPUs (Intel Xeon).", "Together these used 65 vCPU-minutes."]}}